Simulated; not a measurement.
{"formula": "SrAg2Zn10", "space_group": "Fmmm", "property": "optical response and colour of a metal", "method": {"name": "r²SCAN", "program": "dft", "known_error": "In our tests on 21 metals, its reflectance near 633 nm missed the measured one by 4 percentage points in the median, but by 19 to 28 in copper, TiN and AuAl₂, and in an earlier test by 38 in VN."}, "notes": ["The spectrum is that of independent particles, without local fields or spin–orbit coupling. The free electrons' damping isn't calculated, but taken as 0.1 eV. The transitions between bands are smeared by 0.1 eV, and their lifetimes, which would smooth peaks and dips, are left out.", "A reflectance is a flat surface's at normal incidence, and the colour is that of its mirror reflection in daylight. They and ε are means over polarisations. The film is free-standing and has that mean ε, and the sunlight is AM1.5G. The sphere is far smaller than the wavelength, and a value for a range is a mean over photon energy.", "The lowest plasmon is taken as the first energy at which ε₁ rises through zero with an ε₂ under 2, or under 5 if that zero is sharp. The strongest peak of energy loss can lie far higher. Over 8 eV ε₁ often grazes zero, so the plasmon can be many eV wide, and another zero could have counted. Its energy hasn't been tested against measurement."], "structure": {"cell": {"a": 5.286, "b": 12.656, "c": 13.016}, "sites": [["Sr", "4a", 0, 0, 0], ["Ag", "8e", 0.25, 0.25, 0], ["Zn", "8d", 0.25, 0, 0.25], ["Zn", "16m", 0, 0.1133, 0.3805], ["Zn", "16m", 0, 0.1782, 0.1802]], "relaxed_in": "r²SCAN", "starting_structure": "a calculated one from the Alexandria database"}, "values": {"unscreened_plasma_energy_of_free_electrons_eV": 6.06, "least_unscreened_plasma_energy_over_polarisations_eV": 5.23, "polarisation_of_plasmon_and_onset": "along a", "lowest_plasmon_eV": 10.46, "interband_onset_eV": null, "reflectance_percent": {"450 nm": 71, "550 nm": 73, "633 nm": 76, "650 nm": 76}, "permittivity_at_633_nm": {"ε1": -20, "ε2": 19}, "interband_ε2": {"0.5 eV": 129, "0.75 eV": 78, "1 eV": 44, "1.25 eV": 29, "1.5 eV": 26, "2 eV": 18, "3 eV": 9.4, "5 eV": 3.4}, "plasmonic_quality_−ε1/ε2_at_633_nm": 1.0, "colour_CIELAB": {"L*": 89, "a*": 1, "b*": 2, "C*": 2}, "sunlight_absorbed_by_an_opaque_piece_percent": 22, "daylight_through_a_10_nm_film_percent": 21, "width_of_hyperbolic_range_eV": 0.0, "absorption_of_a_small_sphere_in_water_um2_per_um3": {"400 to 700 nm": 12, "700 to 1350 nm": 2.6}, "mean_interband_ε2_from_800_to_2500_nm": 54}, "ground_state": {"method": "r²SCAN", "program": "dft", "energy_above_hull_meV_per_atom": 101, "magnetic_order": "none"}, "notes_on_the_results": {"notes": ["The free electrons' plasma energy is 6.06 eV (7.1 along a, 5.7 along b and 5.2 along c). The plasmon is given for light polarised along a, where the crystal conducts best. With the transitions between bands, the lowest plasmon lies at 10.46 eV, where that polarisation's ε₁ rises through zero and ε₂, with the free electrons' part, is 1.0.", "For light polarised along a, the ε₂ of the transitions between bands is already over 1 at 0.3 eV, the lowest energy that is looked at, so no onset is given. A clear window, in which it stays under 1 just above the plasmon, is looked for only where the plasmon lies under 5 eV.", "At 633 nm, depending on the polarisation, it reflects 79% along a, 76% along b and 72% along c, a contrast of 7 points.", "The absorption of a small sphere of it in water has no strong, clear peak between 0.5 and 5 eV, but rises to 148 μm² per μm³ by 5 eV. The sphere's plasmon needs ε₁ near −3.5 and a small ε₂."]}, "run_times": {"this_property": ["r²SCAN single point with independent-particle optics (13 atoms, 256 k-points, 128-point k-mesh for the optics, 156 bands, k·p interpolation between the k-points): 2.4 min on 4 vCPUs (AMD EPYC)."]}}